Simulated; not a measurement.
{"formula": "BaAgGaF6", "space_group": "P312", "property": "Seebeck coefficient against doping and temperature", "of": {"carriers": "electrons"}, "method": {"name": "Boltzmann equation at a constant relaxation time, on HSE06's bands with spin–orbit coupling, as our own script fitted them to its levels and r²SCAN's", "program": "The DFT code and BoltzTraP2 26.3.1", "known_error": "In our only tests with gaps over 1 eV in r²SCAN, on three oxides and TiCoSb, whose gaps reach 2.2 eV, it fell short of all 14 measured coefficients, typically by a third."}, "notes": ["BoltzTraP2 interpolated the bands from 62 k-points that symmetry leaves distinct, and misses further points near the edges by about 1 meV.", "Each mass is that of one parabolic band with as many electrons and the same conductivity or Seebeck coefficient.", "The values without an axis are for grains of all orientations side by side.", "While one sign of carrier conducts, the coefficient depends on how the relaxation time changes with energy, and not on its length. The second set of values has scattering in proportion to the density of states, which in doped crystals missed measurements by more, nearly always falling short, and sometimes had the wrong sign.", "The highest power factor is sought among the dopings of 10¹⁷ to 10²¹ per cm³ that give the coefficient the carriers' own sign, and leave the Fermi level within 0.5 eV of the gap.", "Doping only moves the Fermi level in the static crystal's bands, which is crude at 10²¹ per cm³. Phonon drag and polarons are left out, and whether the crystal can be so doped or so heated isn't calculated.", "The remaining notes are on the crystal's structure and ground state.", "r²SCAN puts Cu's and Ag's filled d levels too high, so such a compound's gap is typically 1 to 2 eV too narrow, and can close."], "caution": "Some of these results are doubtful; see the notes after them.", "values": {"net_doping_per_cm3": [1e+18, 1e+19, 1e+20, 1e+21], "seebeck_coefficient_microvolt_per_K": {"300 K": [-421, -229, -77, null], "600 K": [-511, -315, -137, null], "900 K": [-564, -367, -180, null]}, "seebeck_coefficient_with_scattering_by_density_of_states_microvolt_per_K": {"300 K": [-372, -186, -52, null], "600 K": [-464, -269, -100, null], "900 K": [-516, -319, -138, null]}, "seebeck_coefficient_by_axis_microvolt_per_K": {"a": {"300 K": [-422, -229, -77, null], "600 K": [-512, -315, -137, null], "900 K": [-565, -367, -181, null]}, "c": {"300 K": [-421, -229, -77, null], "600 K": [-511, -315, -137, null], "900 K": [-564, -367, -180, null]}}, "conductivity_over_relaxation_time_1e18_per_ohm_m_s": {"300 K": [0.049, 0.49, 4.8, null], "600 K": [0.048, 0.48, 4.7, null], "900 K": [0.047, 0.47, 4.6, null]}, "conductivity_over_relaxation_time_by_axis_1e18_per_ohm_m_s": {"a": {"300 K": [0.051, 0.51, 5.0, null], "600 K": [0.05, 0.5, 4.9, null], "900 K": [0.049, 0.49, 4.8, null]}, "c": {"300 K": [0.044, 0.44, 4.3, null], "600 K": [0.043, 0.43, 4.2, null], "900 K": [0.042, 0.42, 4.1, null]}}, "fermi_level_above_the_conduction_band_bottom_eV": {"300 K": [-0.06, 0.01, 0.13, null], "600 K": [-0.18, -0.05, 0.12, null], "900 K": [-0.31, -0.13, 0.09, null]}, "conductivity_mass_in_electron_masses": {"300 K": [0.58, 0.58, 0.59, null], "600 K": [0.59, 0.59, 0.6, null], "900 K": [0.6, 0.6, 0.61, null]}, "seebeck_mass_in_electron_masses": {"300 K": [0.57, 0.57, 0.58, null], "600 K": [0.57, 0.57, 0.58, null], "900 K": [0.58, 0.58, 0.58, null]}, "highest_power_factor_over_relaxation_time_1e10_W_per_m_K2_s": {"300 K": 3.2, "600 K": 8.8, "900 K": 16}, "doping_at_that_power_factor_per_cm3": {"300 K": 4e+19, "600 K": 1e+20, "900 K": 2e+20}, "seebeck_coefficient_at_that_power_factor_microvolt_per_K": {"300 K": -131, "600 K": -132, "900 K": -135}, "gap_of_these_bands_eV": 4.68}, "structure": {"cell": {"a": 5.794, "c": 5.236}, "sites": [["Ag", "1a", 0, 0, 0], ["Ba", "1d", "1/3", "2/3", 0.5], ["Ga", "1e", "2/3", "1/3", 0], ["F", "6l", 0.4003, 0.0627, 0.7918]], "relaxed_in": "r²SCAN", "starting_structure": "a calculated one from the Alexandria database"}, "ground_state": {"method": "r²SCAN", "program": "dft", "energy_above_hull_meV_per_atom": 51, "magnetic_order": "none"}, "notes_on_the_results": {"notes": ["The bands are r²SCAN's, corrected by a fit to HSE06's own levels at 44 k-points. Near the edges the fit misses a point that is left out of it by about 1 meV, on average.", "The bands have a gap of 4.68 eV, against a gap of 3.16 eV in r²SCAN with spin–orbit coupling.", "Within 0.3 eV of their bottom, the conduction bands have minima at Γ (one valley).", "A null Seebeck coefficient at one doping is where the Fermi level would lie over 0.5 eV beyond the gap, which wasn't calculated."]}, "run_times": {"this_property": ["r²SCAN+SOC single point with band energies, 2 runs (9 atoms, 80 k-points): 10 s (bands at 51 k-points) and 19 s (bands at 44 k-points) on 16 vCPUs (AMD EPYC).", "r²SCAN+SOC single point with band energies, 2 runs (9 atoms, 80 k-points): 28 s (bands at 3 k-points) and 33 s (bands at 10 k-points) on 4 vCPUs.", "Gaussian-process model of a hybrid's correction to the bands, 3 runs: 1 to 2 s each on 4 vCPUs (AMD EPYC), summing to 4 s.", "HSE06+SOC single point with band energies, 2 runs (9 atoms, 36 k-points, light settings): 3.0 min (bands at 19 k-points) and 4.6 min (bands at 15 k-points) on 16 vCPUs (Intel Xeon).", "BoltzTraP2, band interpolation and Boltzmann transport (9 atoms, 12 bands, 62 irreducible k-points): 8 s on 4 vCPUs (AMD EPYC).", "BoltzTraP2, band interpolation and search for valleys (9 atoms, 12 bands, 62 irreducible k-points): 4 s on 4 vCPUs (AMD EPYC).", "Together these used 2.2 vCPU-hours."]}}